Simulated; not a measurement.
{"material": "Pmmn RuB₂(110) on I-43d Cu₁₅Si₄(110)", "family": "joints between two conductors", "design": {"substrate": "Cu15Si4", "film": "RuB2", "fit": 1}, "method": "One abrupt interface between two stoichiometric slabs in vacuum, at 0 K, with the film strained to the substrate. Indices are on the axes of each space group's standard setting. Each crystal was relaxed beforehand in r²SCAN+rVV10 in VASP. The learned potential PET-MAD ranked its faces and endings, and with D3 chose the arrangement, and but for magnetic metals and some other magnets set the film's thinning and inner displacements and each slab's far face, which DFT holds as they are. r²SCAN+rVV10 in our DFT code (PAW, 480 eV, dipole correction) relaxed up to 6 Å on each side of the interface, and the same atoms of each slab alone, for up to three pairs of endings. The values are those of the pair with the highest work of separation less the cost of its two cuts, which is the potential's less what the bare slabs gain in DFT.", "check_against_measurements": {"summary": "The works were compared with published values for 30 pairs. The 6 pairs of solid elements, whose values rest on estimated surface energies, were 0.27 J/m² off (root mean square), but the 24 of a metal on a carbide, nitride or boride, mostly measured as liquid drops and then raised by 28% (the median by which the solid metals' calculated surface energies exceed their liquids' measured surface tensions), were 1.3 J/m² too high on average, and their differences hardly beat predicting none (1.15 against 1.26 J/m²). The work functions of 41 faces, nearly all of elements, were 0.31 eV off, and 0.11 eV too low on average. Works between other compounds, and the distance, are unchecked. About a fifth of the library was added after this comparison: most of its magnets, ordered alloys and semimetals, every crystal of over 24 atoms, and those with Pr, Nd or a noble gas.", "properties": {"work of separation": {"bar": "missed, with an error in a change of 1.18 J/m², against a bar of 0.45 and 1.44 for predicting no change", "least_change_taken_as_resolved": "1.45 J/m²"}, "contact potential": {"bar": "missed, with an error in a change of 0.41 eV, against a bar of 0.30 and 0.82 for predicting no change", "least_change_taken_as_resolved": "0.45 eV"}}}, "warnings": ["Only those faces of Cu₁₅Si₄ that have small cells were tried, so it may have one of lower energy.", "Nothing tests how far the two crystals would react in time, or whether this interface could be grown. Other faces, endings or oxygen contents can give very different values."], "caution": "Some of these results are doubtful; see the notes after them.", "substrate": {"formula": "Cu15Si4", "space_group": "I-43d", "lattice_lengths_A": [9.591, 9.591, 9.591], "face": "(110)", "cells_in_the_ending": 1, "outer_planes_before_relaxing": "Cu₂, Cu₂ at 0.4 Å, Cu at 0.7 Å, Cu₃ at 1.1 Å", "on_the_relaxed_bare_face": "each element's outermost atom lies at a depth of 0.0 Å for Cu and 1.2 Å for Si", "bare_work_function_eV": 4.42}, "film": {"formula": "RuB2", "space_group": "Pmmn", "lattice_lengths_A": [2.861, 4.645, 4.038], "face": "(110)", "cells_in_the_ending": 1, "outer_planes_before_relaxing": "B₂, Ru₂ at 0.5 Å, B₂ at 1.0 Å, B₂ at 2.4 Å", "on_the_relaxed_bare_face": "each element's outermost atom lies at a depth of 0.0 Å for B and 0.4 Å for Ru", "note": "The lattice lengths are the unstrained crystal's, and the bare levels the strained film's.", "bare_work_function_eV": 5.41}, "fit": "6 cells of RuB₂(110) on 2 of Cu₁₅Si₄(110), with [1-12] along [001], in 130.1 Å² and 332 atoms; the film is strained by +1.5% and −3.0% in the plane and +0.4% along its normal", "values": {"work_of_separation_J_per_m2": 3.23, "shortest_distance_across_A": 2.05, "contact_potential_eV": 0.99}, "standard_errors": {}, "definitions": {"work_of_separation_J_per_m2": "The energy to part the interface into two relaxed slabs, with the film still strained.", "shortest_distance_across_A": "The shortest distance between an atom of the substrate and one of the film.", "contact_potential_eV": "The film's work function less the substrate's, on the bare faces that join."}, "search": ["the learned potential PET-MAD, with D3's dispersion, relaxed 96 placings of 3 pairs of endings, and has a work of separation of 3.59 J/m² for this one", "Cu₁₅Si₄ ends, before relaxing and in one cell of its face, in Cu₂, Cu₂ at 0.4 Å, Cu at 0.7 Å, Cu₃ at 1.1 Å", "RuB₂ ends, before relaxing and in one cell of its face, in B₂, Ru₂ at 0.5 Å, B₂ at 1.0 Å, B₂ at 2.4 Å"], "other_endings": ["in the same DFT with Cu₁₅Si₄ ending in Cu, Cu₃ at 0.5 Å, Cu₂Si at 0.9 Å, Si₂ at 1.4 Å (the cut goes through a plane of Cu₂, and leaves it partly filled, with Cu), which ranks 0.44 J/m² behind: contact potential +0.93 eV and work of separation 2.83 J/m², with a bare work function of 4.48 eV for Cu₁₅Si₄ and B–Cu nearest across (its joined cell's furthest atom, of Cu, moved 1.00 Å)", "in the same DFT with Cu₁₅Si₄ ending in Cu₃, Cu₂Si at 0.5 Å, Si₂ at 1.0 Å, Cu₂Si at 1.5 Å, which ranks 0.56 J/m² behind: contact potential +0.80 eV and work of separation 2.68 J/m², with a bare work function of 4.61 eV for Cu₁₅Si₄ and B–Cu nearest across (its joined cell's furthest atom, of Cu, moved 1.13 Å)"], "bonding": "shortest distance across 2.05 Å (B–Cu, the film's atom first); contacts within 1.17 times their covalent radii and 0.7 Å of both atoms' shortest: B–Cu 20.8 per nm² at 2.05–2.43 Å, Ru–Cu 22.3 per nm² at 2.55–3.23 Å", "structure": {"cell_A": [[5.538, 7.831, 0.0], [-11.075, 7.831, 0.0], [0.0, 0.0, 38.4]], "symbols": "Cu Cu Cu Si Cu Cu Si Si Cu Cu Si Cu Cu Cu Cu Cu Cu Cu Cu Cu Cu Cu Si Cu Cu Si Si Cu Cu Si Cu Cu Cu Cu Cu Cu Cu Cu Cu Cu Cu Si Cu Cu Si Si Cu Cu Si Cu Cu Cu Cu Cu Cu Cu Cu Cu Cu Cu Si Cu Cu Si Si Cu Cu Si Cu Cu Cu Cu Cu Cu Cu Cu Cu Cu Cu Si Cu Cu Si Si Cu Cu Si Cu Cu Cu Cu Cu Cu Cu Cu Cu Cu Cu Si Cu Cu Si Si Cu Cu Si Cu Cu Cu Cu Cu Cu Cu Cu Cu Cu Cu Si Cu Cu Si Si Cu Cu Si Cu Cu Cu Cu Cu Cu Cu Cu Cu Cu Cu Si Cu Cu Si Si Cu Cu Si Cu Cu Cu Cu Cu Cu Cu Cu B B Ru Ru B B B B Ru Ru B B B B Ru Ru B B B B Ru Ru B B B B Ru Ru B B B B Ru Ru B B B B Ru Ru B B B B Ru Ru B B B B Ru Ru B B B B Ru Ru B B B B Ru Ru B B B B Ru Ru B B B B Ru Ru B B B B Ru Ru B B B B Ru Ru B B B B Ru Ru B B B B Ru Ru B B B B Ru Ru B B B B Ru Ru B B B B Ru Ru B B B B Ru Ru B B B B Ru Ru B B B B Ru Ru B B B B Ru Ru B B B B Ru Ru B B B B Ru Ru B B B B Ru Ru B B B B Ru Ru B B B B Ru Ru B B B B Ru Ru B B", "substrate_atoms": 152, "positions_from_the_learned_potential_A": [[-0.66, 4.23, 6.99], [-7.58, 11.17, 7.01], [-5.22, 13.85, 7.11], [-5.84, 9.53, 7.18], [4.12, 7.81, 7.27], [1.67, 4.99, 7.46], [1.16, 2.66, 7.68], [-0.24, 6.53, 7.67], [-8.04, 8.97, 8.02], [-5.56, 11.68, 8.31], [3.82, 5.54, 8.2], [-3.81, 9.97, 8.41], [1.99, 7.31, 8.34], [-10.29, 8.19, 8.48], [0.06, 4.54, 9.24], [-8.26, 11.21, 9.33], [-2.07, 5.92, 9.53], [-5.99, 9.6, 9.6], [4.16, 7.44, 9.71], [0.08, 6.93, 10.02], [0.67, 2.36, 10.19], [2.24, 5.62, 10.2], [-4.43, 11.39, 10.53], [-6.6, 12.48, 10.6], [-8.23, 9.24, 10.82], [-10.35, 7.84, 11.04], [-6.2, 7.82, 11.11], [-4.08, 9.2, 11.45], [0.37, 4.57, 11.64], [2.52, 3.59, 11.71], [-1.87, 5.59, 11.97], [-6.22, 10.29, 11.93], [4.23, 6.85, 12.11], [0.08, 7.44, 12.45], [0.89, 1.85, 12.61], [2.08, 5.87, 12.78], [-4.09, 11.25, 12.94], [-6.86, 12.34, 13.1], [-6.03, 8.23, 13.44], [-2.08, 7.34, 13.62], [-7.95, 9.88, 13.63], [-0.24, 5.53, 13.87], [1.45, 3.82, 13.97], [-3.8, 9.02, 14.13], [3.83, 6.5, 14.43], [-5.77, 10.44, 14.55], [-5.2, 12.95, 14.74], [0.04, 7.75, 14.95], [1.18, 1.68, 15.1], [1.66, 5.92, 15.29], [-0.65, 3.49, 15.32], [-7.44, 12.03, 15.46], [-5.35, 8.36, 15.92], [-5.7, 15.23, 15.86], [-7.68, 9.75, 16.4], [-0.58, 5.86, 16.39], [1.41, 3.71, 16.81], [-5.43, 10.59, 17.0], [3.36, 6.25, 16.97], [-0.28, 1.78, 16.97], [1.18, 7.41, 17.17], [-9.36, 8.03, 17.17], [-5.46, 13.12, 17.19], [-7.51, 11.81, 17.81], [-0.88, 3.98, 17.71], [1.8, 5.38, 18.81], [-5.65, 7.76, 18.9], [5.12, 7.64, 18.23], [-7.1, 9.91, 19.04], [-1.5, 6.01, 19.02], [0.53, 3.52, 19.45], [-5.39, 11.65, 19.26], [-6.84, 13.64, 19.26], [-1.37, 1.94, 19.15], [0.42, 7.39, 19.4], [-9.88, 9.14, 19.16], [-3.43, 12.06, 6.99], [0.72, 11.17, 7.01], [-2.45, 6.02, 7.11], [2.46, 9.53, 7.18], [-4.19, 7.81, 7.27], [-6.64, 4.99, 7.46], [-1.61, 10.49, 7.68], [-8.54, 6.53, 7.67], [0.26, 8.97, 8.02], [-2.79, 3.85, 8.31], [-4.49, 5.54, 8.2], [-1.04, 2.14, 8.41], [-6.32, 7.31, 8.34], [-1.98, 8.19, 8.48], [-2.71, 12.37, 9.24], [0.04, 11.21, 9.33], [-4.84, 13.75, 9.53], [2.31, 9.6, 9.6], [-4.15, 7.44, 9.71], [-8.22, 6.93, 10.02], [-2.1, 10.19, 10.19], [-6.06, 5.62, 10.2], [-1.67, 3.56, 10.53], [-3.83, 4.65, 10.6], [0.08, 9.24, 10.82], [-2.04, 7.84, 11.04], [2.11, 7.82, 11.11], [-1.31, 1.37, 11.45], [-2.4, 12.4, 11.64], [-0.24, 11.42, 11.71], [-4.64, 13.42, 11.97], [-3.45, 2.46, 11.93], [-4.08, 6.85, 12.11], [-8.23, 7.44, 12.45], [-1.88, 9.68, 12.61], [-6.23, 5.87, 12.78], [-1.32, 3.41, 12.94], [-4.09, 4.51, 13.1], [2.28, 8.23, 13.44], [-4.85, 15.17, 13.62], [0.35, 9.88, 13.63], [-3.01, 13.36, 13.87], [-1.32, 11.65, 13.97], [-1.03, 1.19, 14.13], [-4.42, 6.51, 14.44], [-3.0, 2.63, 14.51], [-2.42, 5.09, 14.72], [-8.26, 7.77, 14.93], [-1.59, 9.5, 15.08], [-6.6, 5.99, 15.19], [-3.5, 11.3, 15.34], [-4.66, 4.21, 15.48], [2.86, 8.37, 15.84], [-2.79, 7.38, 15.86], [0.6, 9.72, 16.32], [-3.21, 13.56, 16.38], [-1.36, 11.61, 16.58], [-2.74, 2.72, 16.94], [-5.15, 6.13, 17.05], [-3.02, 9.57, 16.97], [-7.15, 7.42, 17.12], [-1.02, 8.17, 17.39], [-2.88, 5.24, 17.16], [-4.89, 3.82, 17.86], [-3.39, 11.73, 17.92], [-6.93, 5.35, 18.89], [2.79, 7.74, 18.92], [-3.41, 7.47, 18.07], [1.22, 9.65, 18.95], [-4.11, 13.72, 19.14], [-1.33, 10.63, 18.92], [-2.82, 3.83, 19.19], [-4.36, 5.65, 19.3], [-4.1, 9.6, 19.12], [-8.0, 7.65, 19.28], [-2.01, 8.4, 19.6], [-2.78, 8.31, 31.4], [-0.02, 7.19, 31.41], [-3.62, 6.39, 31.0], [-0.85, 9.12, 31.0], [-1.65, 7.19, 30.72], [1.12, 8.31, 30.72], [-1.25, 8.29, 29.1], [-4.02, 7.22, 29.1], [-2.04, 6.38, 28.59], [0.73, 9.12, 28.59], [-0.08, 7.22, 28.14], [-2.84, 8.29, 28.14], [0.29, 8.29, 26.67], [-2.48, 7.22, 26.66], [-0.51, 6.38, 26.18], [-3.28, 9.13, 26.19], [-4.08, 7.22, 25.71], [-1.31, 8.3, 25.71], [-3.72, 8.29, 24.23], [-0.94, 7.23, 24.23], [1.02, 6.39, 23.75], [-1.74, 9.14, 23.77], [-2.53, 7.23, 23.29], [0.24, 8.31, 23.27], [-2.14, 8.31, 21.8], [0.63, 7.26, 21.75], [-2.91, 6.39, 21.38], [-0.16, 9.18, 21.34], [-0.99, 7.18, 20.93], [-3.77, 8.32, 20.85], [2.76, 4.4, 31.4], [-5.55, 11.11, 31.41], [-9.16, 10.31, 31.0], [-6.39, 13.03, 31.0], [-7.18, 11.11, 30.72], [-4.42, 12.23, 30.72], [-6.79, 12.21, 29.1], [1.52, 3.3, 29.1], [-7.58, 10.3, 28.59], [-4.81, 13.04, 28.59], [-5.61, 11.13, 28.14], [2.69, 4.37, 28.14], [-5.25, 12.2, 26.67], [-8.02, 11.13, 26.66], [-6.04, 10.3, 26.18], [2.26, 5.21, 26.19], [1.46, 3.31, 25.71], [-6.84, 12.21, 25.71], [1.82, 4.38, 24.23], [-6.49, 11.14, 24.23], [-4.52, 10.29, 23.76], [-7.3, 13.04, 23.76], [-8.09, 11.14, 23.27], [-5.31, 12.19, 23.3], [-7.7, 12.2, 21.72], [-4.92, 11.12, 21.75], [-8.5, 10.27, 21.35], [-5.69, 13.05, 21.42], [-6.57, 11.11, 20.89], [1.8, 4.41, 20.84], [-2.78, 12.23, 31.4], [-0.02, 11.11, 31.41], [-3.62, 10.31, 31.0], [-6.39, 5.2, 31.0], [-1.65, 11.11, 30.72], [-4.42, 4.4, 30.72], [-1.25, 12.21, 29.1], [-4.02, 11.13, 29.1], [-2.04, 10.3, 28.59], [-4.81, 5.21, 28.59], [-0.08, 11.13, 28.14], [-2.84, 12.2, 28.14], [-5.25, 4.37, 26.67], [-2.48, 11.13, 26.66], [-0.51, 10.3, 26.18], [-3.28, 13.04, 26.19], [-4.08, 11.14, 25.71], [-1.31, 12.21, 25.71], [-3.72, 12.2, 24.24], [-0.95, 11.14, 24.24], [1.02, 10.3, 23.77], [-7.3, 5.22, 23.79], [-2.55, 11.14, 23.29], [-5.31, 4.38, 23.31], [-2.17, 12.21, 21.76], [0.6, 11.16, 21.76], [-2.93, 10.31, 21.37], [-5.78, 5.23, 21.43], [-1.0, 11.16, 20.91], [-3.78, 12.24, 20.87], [2.76, 8.31, 31.4], [-5.55, 15.02, 31.41], [1.91, 6.39, 31.0], [-0.85, 1.29, 31.0], [3.89, 7.19, 30.72], [-9.95, 8.31, 30.72], [4.29, 8.29, 29.1], [1.52, 7.22, 29.1], [3.5, 6.38, 28.59], [0.73, 1.29, 28.59], [-5.61, 15.05, 28.14], [2.69, 8.29, 28.14], [0.29, 0.46, 26.67], [3.05, 7.22, 26.66], [-6.04, 14.22, 26.18], [2.26, 9.13, 26.19], [1.46, 7.22, 25.71], [4.23, 8.3, 25.71], [1.83, 8.29, 24.23], [4.58, 7.22, 24.23], [-4.52, 14.21, 23.77], [-1.76, 1.29, 23.76], [3.0, 7.22, 23.25], [0.23, 0.45, 23.3], [3.38, 8.29, 21.72], [-4.94, 15.04, 21.76], [2.56, 6.38, 21.32], [-0.18, 1.31, 21.41], [4.54, 7.2, 20.83], [1.78, 8.35, 20.77], [-8.32, 8.31, 31.4], [-5.55, 7.19, 31.41], [-3.62, 14.22, 31.0], [-6.39, 9.12, 31.0], [-7.18, 7.19, 30.72], [-4.42, 8.31, 30.72], [-6.79, 8.29, 29.1], [-9.56, 7.22, 29.1], [-7.58, 6.38, 28.59], [-4.81, 9.12, 28.59], [-5.61, 7.22, 28.14], [-8.38, 8.29, 28.14], [-5.25, 8.29, 26.67], [-8.02, 7.22, 26.66], [-6.04, 6.38, 26.18], [-8.82, 9.13, 26.19], [-9.62, 7.22, 25.71], [-6.84, 8.3, 25.71], [-9.25, 8.29, 24.24], [-6.47, 7.23, 24.23], [-4.51, 6.39, 23.74], [-7.27, 9.13, 23.74], [-8.07, 7.23, 23.3], [-5.31, 8.29, 23.24], [-7.68, 8.28, 21.75], [-4.91, 7.22, 21.69], [-8.47, 6.34, 21.41], [-5.72, 9.13, 21.27], [-6.54, 7.17, 20.81], [-9.31, 8.27, 20.92], [-2.78, 4.4, 31.4], [-0.02, 3.27, 31.41], [1.91, 10.31, 31.0], [-0.85, 5.2, 31.0], [-1.65, 3.28, 30.72], [1.12, 4.4, 30.72], [-1.25, 4.37, 29.1], [-4.02, 3.3, 29.1], [-2.04, 2.47, 28.59], [0.73, 5.21, 28.59], [-0.08, 3.3, 28.14], [-2.84, 4.37, 28.14], [0.29, 4.37, 26.67], [-2.48, 3.3, 26.66], [-0.51, 2.47, 26.18], [-3.28, 5.21, 26.19], [-4.08, 3.31, 25.71], [-1.31, 4.38, 25.71], [-3.71, 4.38, 24.23], [-0.95, 3.31, 24.23], [1.02, 2.47, 23.76], [-1.74, 5.22, 23.76], [-2.54, 3.31, 23.28], [0.23, 4.38, 23.27], [-2.16, 4.38, 21.74], [0.62, 3.32, 21.75], [-2.97, 2.46, 21.35], [-0.17, 5.24, 21.33], [-1.04, 3.28, 20.88], [-3.81, 4.44, 20.93]], "relaxed_positions_A": [[-0.66, 4.23, 6.99], [-7.58, 11.17, 7.01], [-5.22, 13.85, 7.11], [-5.84, 9.53, 7.18], [4.12, 7.81, 7.27], [1.67, 4.99, 7.46], [1.16, 2.66, 7.68], [-0.24, 6.53, 7.67], [-8.04, 8.97, 8.02], [-5.56, 11.68, 8.31], [3.82, 5.54, 8.2], [-3.81, 9.97, 8.41], [1.99, 7.31, 8.34], [-10.29, 8.19, 8.48], [0.06, 4.54, 9.24], [-8.26, 11.21, 9.33], [-2.07, 5.92, 9.53], [-5.99, 9.6, 9.6], [4.16, 7.44, 9.71], [0.08, 6.93, 10.02], [0.67, 2.36, 10.19], [2.24, 5.62, 10.2], [-4.43, 11.39, 10.53], [-6.6, 12.48, 10.6], [-8.23, 9.24, 10.82], [-10.35, 7.84, 11.04], [-6.2, 7.82, 11.11], [-4.08, 9.2, 11.45], [0.37, 4.57, 11.64], [2.52, 3.59, 11.71], [-1.87, 5.59, 11.97], [-6.22, 10.29, 11.93], [4.23, 6.85, 12.11], [0.08, 7.44, 12.45], [0.89, 1.85, 12.61], [2.08, 5.87, 12.78], [-4.09, 11.25, 12.94], [-6.86, 12.34, 13.1], [-6.03, 8.23, 13.44], [-2.08, 7.34, 13.62], [-7.95, 9.88, 13.63], [-0.24, 5.53, 13.87], [1.45, 3.82, 13.97], [-3.8, 9.02, 14.13], [3.84, 6.5, 14.44], [-5.77, 10.44, 14.57], [-5.19, 12.95, 14.76], [0.02, 7.74, 14.98], [1.18, 1.68, 15.1], [1.68, 5.92, 15.29], [-0.65, 3.46, 15.35], [-7.42, 12.04, 15.5], [-5.36, 8.35, 15.91], [-5.69, 15.25, 15.88], [-7.66, 9.73, 16.41], [-0.56, 5.83, 16.41], [1.43, 3.71, 16.82], [-5.4, 10.59, 17.02], [3.38, 6.25, 16.99], [-0.24, 1.77, 17.04], [1.16, 7.37, 17.19], [-9.35, 8.04, 17.21], [-5.45, 13.13, 17.21], [-7.5, 11.8, 17.86], [-0.87, 3.96, 17.74], [1.81, 5.4, 18.82], [-5.64, 7.74, 18.99], [5.17, 7.62, 18.29], [-7.11, 9.88, 19.11], [-1.52, 5.99, 19.14], [0.53, 3.55, 19.5], [-5.44, 11.63, 19.26], [-6.86, 13.66, 19.33], [-1.31, 1.91, 19.23], [0.42, 7.39, 19.44], [-9.83, 9.17, 19.23], [-3.43, 12.06, 6.99], [0.72, 11.17, 7.01], [-2.45, 6.02, 7.11], [2.46, 9.53, 7.18], [-4.19, 7.81, 7.27], [-6.64, 4.99, 7.46], [-1.61, 10.49, 7.68], [-8.54, 6.53, 7.67], [0.26, 8.97, 8.02], [-2.79, 3.85, 8.31], [-4.49, 5.54, 8.2], [-1.04, 2.14, 8.41], [-6.32, 7.31, 8.34], [-1.98, 8.19, 8.48], [-2.71, 12.37, 9.24], [0.04, 11.21, 9.33], [-4.84, 13.75, 9.53], [2.31, 9.6, 9.6], [-4.15, 7.44, 9.71], [-8.22, 6.93, 10.02], [-2.1, 10.19, 10.19], [-6.06, 5.62, 10.2], [-1.67, 3.56, 10.53], [-3.83, 4.65, 10.6], [0.08, 9.24, 10.82], [-2.04, 7.84, 11.04], [2.11, 7.82, 11.11], [-1.31, 1.37, 11.45], [-2.4, 12.4, 11.64], [-0.24, 11.42, 11.71], [-4.64, 13.42, 11.97], [-3.45, 2.46, 11.93], [-4.08, 6.85, 12.11], [-8.23, 7.44, 12.45], [-1.88, 9.68, 12.61], [-6.23, 5.87, 12.78], [-1.32, 3.41, 12.94], [-4.09, 4.51, 13.1], [2.28, 8.23, 13.44], [-4.85, 15.17, 13.62], [0.35, 9.88, 13.63], [-3.01, 13.36, 13.87], [-1.32, 11.65, 13.97], [-1.03, 1.19, 14.13], [-4.42, 6.51, 14.44], [-3.01, 2.62, 14.52], [-2.41, 5.08, 14.75], [-8.27, 7.76, 14.95], [-1.59, 9.5, 15.08], [-6.59, 5.98, 15.22], [-3.48, 11.31, 15.36], [-4.64, 4.21, 15.51], [2.8, 8.34, 15.82], [-2.8, 7.37, 15.88], [0.59, 9.7, 16.34], [-3.18, 13.58, 16.43], [-1.34, 11.57, 16.61], [-2.71, 2.68, 16.94], [-5.12, 6.13, 17.09], [-3.01, 9.57, 17.01], [-7.14, 7.43, 17.14], [-1.03, 8.15, 17.43], [-2.85, 5.22, 17.21], [-4.87, 3.8, 17.88], [-3.39, 11.74, 17.94], [-6.9, 5.33, 18.88], [2.79, 7.77, 18.91], [-3.39, 7.48, 18.11], [1.2, 9.66, 19.06], [-4.1, 13.66, 19.23], [-1.32, 10.62, 18.94], [-2.81, 3.76, 19.2], [-4.29, 5.64, 19.35], [-4.08, 9.61, 19.19], [-8.01, 7.59, 19.3], [-1.99, 8.41, 19.66], [-2.78, 8.32, 31.51], [-0.01, 7.19, 31.51], [-3.62, 6.39, 31.11], [-0.84, 9.12, 31.1], [-1.64, 7.2, 30.83], [1.13, 8.31, 30.83], [-1.25, 8.29, 29.21], [-4.01, 7.22, 29.21], [-2.04, 6.38, 28.69], [0.73, 9.13, 28.7], [-0.07, 7.22, 28.25], [-2.84, 8.29, 28.25], [0.29, 8.29, 26.77], [-2.48, 7.22, 26.77], [-0.5, 6.39, 26.29], [-3.28, 9.13, 26.3], [-4.08, 7.23, 25.81], [-1.3, 8.3, 25.82], [-3.7, 8.29, 24.33], [-0.92, 7.24, 24.34], [1.03, 6.38, 23.86], [-1.73, 9.15, 23.88], [-2.53, 7.24, 23.38], [0.25, 8.3, 23.35], [-2.13, 8.31, 21.89], [0.67, 7.25, 21.83], [-2.91, 6.39, 21.48], [-0.16, 9.17, 21.44], [-0.98, 7.17, 20.99], [-3.77, 8.32, 20.92], [2.76, 4.4, 31.51], [-5.55, 11.11, 31.51], [-9.16, 10.31, 31.11], [-6.38, 13.03, 31.1], [-7.18, 11.11, 30.83], [-4.41, 12.23, 30.83], [-6.78, 12.21, 29.21], [1.52, 3.3, 29.21], [-7.58, 10.3, 28.69], [-4.81, 13.04, 28.7], [-5.61, 11.14, 28.25], [2.7, 4.38, 28.25], [-5.24, 12.21, 26.77], [-8.02, 11.14, 26.77], [-6.04, 10.3, 26.29], [2.26, 5.21, 26.3], [1.46, 3.31, 25.81], [-6.84, 12.21, 25.82], [1.84, 4.37, 24.33], [-6.47, 11.14, 24.33], [-4.51, 10.29, 23.86], [-7.29, 13.05, 23.85], [-8.08, 11.14, 23.34], [-5.3, 12.19, 23.38], [-7.68, 12.21, 21.8], [-4.9, 11.12, 21.82], [-8.5, 10.27, 21.43], [-5.68, 13.05, 21.5], [-6.56, 11.11, 20.92], [1.82, 4.41, 20.89], [-2.78, 12.23, 31.51], [-0.01, 11.11, 31.51], [-3.62, 10.31, 31.11], [-6.38, 5.2, 31.1], [-1.64, 11.11, 30.83], [-4.41, 4.4, 30.83], [-1.25, 12.21, 29.21], [-4.01, 11.14, 29.21], [-2.04, 10.3, 28.69], [-4.81, 5.21, 28.7], [-0.07, 11.14, 28.25], [-2.84, 12.21, 28.25], [-5.24, 4.38, 26.77], [-2.48, 11.14, 26.77], [-0.5, 10.3, 26.29], [-3.28, 13.04, 26.3], [-4.08, 11.14, 25.81], [-1.3, 12.21, 25.82], [-3.7, 12.2, 24.34], [-0.93, 11.15, 24.34], [1.03, 10.3, 23.86], [-7.28, 5.23, 23.89], [-2.53, 11.15, 23.37], [-5.3, 4.38, 23.37], [-2.15, 12.21, 21.82], [0.62, 11.15, 21.82], [-2.91, 10.3, 21.46], [-5.75, 5.23, 21.49], [-0.98, 11.17, 20.93], [-3.77, 12.22, 20.91], [2.76, 8.32, 31.51], [-5.55, 15.02, 31.51], [1.92, 6.39, 31.11], [-0.84, 1.29, 31.1], [3.89, 7.2, 30.83], [-9.95, 8.31, 30.83], [4.29, 8.29, 29.21], [1.52, 7.22, 29.21], [3.5, 6.38, 28.69], [0.73, 1.3, 28.7], [-5.61, 15.05, 28.25], [2.7, 8.29, 28.25], [0.29, 0.46, 26.77], [3.06, 7.22, 26.77], [-6.04, 14.22, 26.29], [2.26, 9.13, 26.3], [1.46, 7.23, 25.81], [4.24, 8.3, 25.82], [1.84, 8.29, 24.33], [4.59, 7.22, 24.33], [-4.52, 14.21, 23.88], [-1.75, 1.3, 23.86], [3.01, 7.22, 23.33], [0.24, 0.45, 23.38], [3.41, 8.3, 21.8], [-4.92, 15.04, 21.84], [2.59, 6.4, 21.41], [-0.14, 1.31, 21.51], [4.57, 7.23, 20.89], [1.81, 8.35, 20.82], [-8.32, 8.32, 31.51], [-5.55, 7.19, 31.51], [-3.62, 14.22, 31.11], [-6.38, 9.12, 31.1], [-7.18, 7.2, 30.83], [-4.41, 8.31, 30.83], [-6.78, 8.29, 29.21], [-9.55, 7.22, 29.21], [-7.58, 6.38, 28.69], [-4.81, 9.13, 28.7], [-5.61, 7.22, 28.25], [-8.38, 8.29, 28.25], [-5.24, 8.29, 26.77], [-8.02, 7.22, 26.77], [-6.04, 6.39, 26.29], [-8.82, 9.13, 26.3], [-9.61, 7.23, 25.81], [-6.84, 8.3, 25.82], [-9.24, 8.29, 24.34], [-6.46, 7.23, 24.33], [-4.5, 6.39, 23.86], [-7.26, 9.14, 23.86], [-8.07, 7.23, 23.39], [-5.3, 8.29, 23.34], [-7.66, 8.29, 21.86], [-4.91, 7.22, 21.8], [-8.45, 6.35, 21.52], [-5.71, 9.13, 21.38], [-6.54, 7.18, 20.9], [-9.28, 8.26, 20.98], [-2.78, 4.4, 31.51], [-0.01, 3.28, 31.51], [1.92, 10.31, 31.11], [-0.84, 5.2, 31.1], [-1.64, 3.28, 30.83], [1.13, 4.4, 30.83], [-1.25, 4.38, 29.21], [-4.01, 3.3, 29.21], [-2.04, 2.47, 28.69], [0.73, 5.21, 28.7], [-0.07, 3.3, 28.25], [-2.84, 4.38, 28.25], [0.29, 4.38, 26.77], [-2.48, 3.3, 26.77], [-0.5, 2.47, 26.29], [-3.28, 5.21, 26.3], [-4.08, 3.31, 25.81], [-1.3, 4.38, 25.82], [-3.7, 4.38, 24.33], [-0.93, 3.32, 24.33], [1.03, 2.46, 23.87], [-1.73, 5.23, 23.86], [-2.52, 3.32, 23.37], [0.24, 4.38, 23.36], [-2.13, 4.39, 21.84], [0.64, 3.31, 21.84], [-2.94, 2.47, 21.47], [-0.12, 5.25, 21.44], [-1.01, 3.29, 20.93], [-3.77, 4.41, 20.96]], "largest_force_eV_per_A": 0.053}, "notes_on_the_results": {"warnings": ["The joined cell has rearranged, moving an atom of Cu in Cu₁₅Si₄ by 1.3 Å, and another search could end elsewhere."]}, "run_times": ["structure search with the learned potential PET-MAD and D3 (332 atoms): 1,861 s on 16 vCPUs (AMD EPYC).", "r²SCAN+rVV10 relaxation of a slab in our DFT code, 7 runs (152 to 332 atoms): 140 to 3,247 s each on 16 vCPUs (AMD EPYC).", "r²SCAN+rVV10 single point of a slab in our DFT code, 3 runs (332 atoms): 585 to 1,424 s each on 60 vCPUs (AMD EPYC, Intel Xeon).", "r²SCAN+rVV10 single point of a slab in our DFT code, 4 runs (152 to 180 atoms): 228 to 486 s each on 16 vCPUs (AMD EPYC)."]}